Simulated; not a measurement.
{"formula": "V2O5", "space_group": "Pmmn", "property": "a calculation that gave no result", "of": "the paramagnet's gap, local moments and mass enhancement, from its d electrons' repulsion", "method": {"name": "DFT+DMFT, starting from the crystal as relaxed in r²SCAN+rVV10", "program": "Quantum ESPRESSO 7.5", "settings": {"double_counting": "following", "kelvin": 600, "anion_u": true}, "in_general": "Dynamical mean-field theory solves open d shells' density–density repulsion by quantum Monte Carlo, without magnetic order, spin–orbit coupling or correlations between atoms. It starts from DFT, with a fixed U lowering anions' p levels. U is from linear response (±0.5 eV), and J 70% of the atom's. Gaps are mostly within 1 eV of measurement (Fe₂O₃'s is nearly doubled), γ within about threefold. Some Mott insulators stay metallic. Its bands are r²SCAN's, or PBEsol's if that loop fails, lets a d count run away or loses a high spin. In our tests its gaps on r²SCAN's and PBEsol's bands differed by up to about 0.8 eV, either way. On r²SCAN's its γ was lower in 9 of 10 metals, typically by 15%, and so further below measurement in 8. On r²SCAN's bands over a third of the high-spin oxides of Mn, Fe and Co didn't settle, and so got no values. On PBEsol's, the fluoride MnF₂'s gap is 2 to 4 eV too narrow. Quantum ESPRESSO gives the bands and U. TRIQS gives the orbitals and lattice sums, and w2dynamics the Monte Carlo, which TRIQS repeats. Our own scripts run the loop, fit the self-energy, and derive gaps, masses and γ."}, "notes": ["Its times may leave out other runs that it had begun."], "structure": {"origin_choice": 2, "cell": {"a": 3.535, "b": 11.564, "c": 4.222}, "sites": [["V", "4e", 0.25, 0.1018, 0.1118], ["O", "2a", 0.25, 0.25, 1.0064], ["O", "4e", 0.25, 0.1032, 0.4852], ["O", "4e", 0.25, 0.5687, 0.9962]], "relaxed_in": "r²SCAN+rVV10", "starting_structure": "a measured one from the Crystallography Open Database"}, "notes_on_the_results": {"notes": ["In PBEsol without spin, the d shell of V has under 0.25 states in the nearest 1.5 eV of the filled bands or of the empty ones. That is this method's cut-off, so it finds no open shell to correlate."]}, "run_times": {"this_calculation": ["Quantum ESPRESSO, PBEsol ground state with its orbital projections (14 atoms): 26 s on 16 vCPUs (Intel Xeon)."]}}